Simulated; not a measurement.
{"formula": "NaTlPuF6", "space_group": "P-31c", "property": "effective masses", "method": {"name": "r²SCAN without spin–orbit coupling or phonons, as the bare bands' conductivity masses, averaged over each edge's carriers at 300 K", "program": "The DFT code and BoltzTraP2 26.3.1"}, "notes": ["A carrier's mass is the harmonic mean over directions.", "The distance to the next band is the least at one k-point, among the states within 0.1 eV of the edge.", "The masses are averaged over magnetic domains.", "A density-of-states mass is that of one band with both spins which would hold as many carriers.", "The moments are held in their order, which a real crystal may have lost at 300 K. Another order, even of nearly the same energy, can halve or double a heavy mass.", "Values are capped at 50 mₑ. A heavier mass is only rough, and the interpolation's noise can make it far too light.", "In reality an actinide's 5f bands are much changed by spin–orbit coupling and by correlation, which are left out, so the figures for any edge that is made of them are only a rough guide.", "Coordinates of k are in the reciprocal axes of the conventional cell.", "The remaining notes are on the crystal's structure and ground state.", "A partly filled 5f shell has several states in r²SCAN, and a calculation can end in one that is up to 0.1 eV per atom above the lowest, with another gap and another ranking of the magnetic orders.", "r²SCAN puts the filled 5f levels of plutonium too high and the empty ones too low, so the real gap may be much wider than r²SCAN's, as it was by 1.5 to 2 eV in our tests of three dioxides.", "With spin–orbit coupling a gap in r²SCAN is usually too narrow, so it needn't be nearer the real one than the gap without.", "r²SCAN can choose the wrong magnetic order, or give one to a crystal that really has none."], "caution": "Some of these results are doubtful; see the notes after them.", "structure": {"cell": {"a": 6.065, "c": 11.228}, "sites": [["Na", "2c", "1/3", "2/3", 0.25], ["Tl", "2b", 0, 0, 0], ["Pu", "2d", "2/3", "1/3", 0.25], ["F", "12i", 0.0177, 0.3801, 0.6477]], "relaxed_in": "r²SCAN", "starting_structure": "a calculated one from the Alexandria database"}, "values": {"electron_mass_mₑ": "over 50", "electron_masses_by_direction_mₑ": {"in the ab plane": "over 50", "along c": "over 50"}, "electron_density_of_states_mass_mₑ": 21, "effective_density_of_conduction_states_at_300_K_per_cm3": 2.5e+21, "conduction_bottom_at": "near k = (0.34, −0.17, 0.39)", "distance_to_the_next_conduction_band_of_its_spin_eV": 0.0, "distance_to_the_conduction_bottom_of_the_other_spin_eV": 0.96, "hole_mass_mₑ": "over 50", "hole_masses_by_direction_mₑ": {"in the ab plane": "over 50", "along c": "over 50"}, "hole_density_of_states_mass_mₑ": 18, "effective_density_of_valence_states_at_300_K_per_cm3": 1.9e+21, "valence_top_at": "near k = (0.19, 0.18, 0.01)", "distance_to_the_next_valence_band_of_its_spin_eV": 0.0, "distance_to_the_valence_top_of_the_other_spin_eV": 1.21}, "ground_state": {"method": "r²SCAN", "program": "dft", "energy_above_hull_meV_per_atom": 82, "magnetic_order": "ferromagnetic", "kind_of_order_is_decided_in_this_method": false}, "notes_on_the_results": {"notes": ["The conduction band comes within 0.02 eV of its bottom at M too.", "Electrons, whose edge lies at a point near k = (0.34, −0.17, 0.39): 120 mₑ in the ab plane and 130 along c, with a harmonic mean of 120. Their band comes within 0.02 eV of that edge at M, where the gap counts as direct. Their density-of-states mass, that of one band with both spins which would hold as many carriers as all their valleys do, is 21.3 mₑ. At the edge's own wavevector, the next band of its spin lies 0.03 eV higher. Among the states within 0.1 eV of the edge, that vertical distance falls to zero. The other spin's edge lies about 0.96 eV higher.", "The valence band comes within 0.02 eV of its top at M too.", "Holes, whose edge lies at a point near k = (0.19, 0.18, 0.01): 100 mₑ in the ab plane and 62 along c, with a harmonic mean of 85. Their band comes within 0.02 eV of that edge at M, where the gap counts as direct. Their density-of-states mass, that of one band with both spins which would hold as many carriers as all their valleys do, is 17.9 mₑ. At the edge's own wavevector, the next band of its spin lies 0.05 eV lower. Among the states within 0.1 eV of the edge, that vertical distance falls to zero. The other spin's edge lies about 1.21 eV lower.", "HSE06 puts the conduction bottom at M, so the electrons' masses may differ from these.", "HSE06 puts the valence top at Γ, so the holes' masses may differ from these.", "The gap of these bands, 1.47 eV, is well under HSE06's, 3.79, so their edges may be other states than the real ones, or have other shapes.", "The interpolation failed our checks on a uniform k-mesh of 168 points, so these masses are from one of 480, with any finer points near the band edges.", "The remaining notes are on the crystal's structure and ground state.", "The ground state's moments on plutonium are the spins alone, without the orbital moments that spin–orbit coupling brings. The real moments on plutonium, and their order, may be quite different, or they may vanish.", "The magnetic order is undecided, since the lowest states are too close to rank with confidence.", "A distortion to a lower symmetry strains the crystal by up to 1.8% and shifts atoms by up to 0.06 Å, which is averaged out in the structure that is given."], "on_the_method": {"known_error": "We have no test on magnets or on bands as narrow as its electrons' and holes', whose masses depend strongly on the functional, and whose real carriers often hop as small polarons."}}, "run_times": {"this_property": ["r²SCAN single point with band energies, 10 runs (18 atoms, 108 k-points, spin-polarised): from 78 s (bands at 2 k-points) to 3.9 min (bands at 320 k-points) on 16 vCPUs (Intel Xeon), summing to 25 min.", "BoltzTraP2, band interpolation and Boltzmann transport, 2 runs (18 atoms, 10 bands): 5 s (85 irreducible k-points) and 6 s (416 irreducible k-points) on 4 vCPUs (AMD EPYC).", "Together these used 6.7 vCPU-hours."]}}